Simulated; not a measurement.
{"film": "amorphous Ga–Zn oxide (Ga:Zn = 5:1)", "defect": "one H in an oxygen vacancy", "series": "Single H atoms in oxygen vacancies in amorphous Ga–Zn oxide (Ga:Zn = 5:1), from site to site", "method": "Plane-wave PAW DFT in our DFT code, at the one k-point (¼, ¼, ¼) and at the film's own fixed lattice. r²SCAN found the structures, with the middle of a smooth cutoff at 330 eV in the searches and then at 540 eV. HSE06, DD-PBE0 and HISS are single points at those structures, at 510 eV. DD-PBE0 has 1/ε∞ = 0.309 of exact exchange, by the film's calculated ε∞, and HISS is a double range-separated hybrid. An even number of electrons was relaxed without spin, and then tested for a lower magnetic state in r²SCAN, but in the hybrids only at saddles with a narrow gap. \"HSE06, relaxed\" is no single point, but has each structure converged again in HSE06. At each charge DFT relaxed starting structures about the site, and for a full shell that stayed there a learned potential proposed more. The lowest form at the site was taken, which needn't be the lowest in the cell. Where hops were searched, it then settled, step by step, into any lower minimum that it reaches with its electrons kept, either over less than 0.2 eV or, if that minimum is no hop away, by a way no higher than its lowest hop. Values are for the settled form unless they say otherwise. Only forms with the H on metal were searched, and a hydroxyl beside trapped electrons may lie lower. Further electrons count as the defect's if a metal within 4.2 Å of the H has a good share of them, so their trap may be a new bond beside it. Some starts at −1 moved metals or an O by 1 to 3 Å to make room for one, and how fast such a form arises is unknown. The learned potential followed up only the first round of those starts, and only where that gave a new or lower form. A formation energy has the Fermi level at the conduction edge, counts O from ½O₂ and H from ½H₂ at rest, and has Kumagai and Oba's correction for a charge's images. A level (q/q′) is the Fermi level at which those charges tie. Levels are counted from the same method's conduction edge in the perfect cell, with its atoms at rest, so a negative one is in the gap and a positive one in the band. That edge is at Γ, from a 2×2×2 mesh. Electrons that spread over more than a quarter of the atoms are the band's, and give no value. Atoms' shares and charges, lengths and harmonic wavenumbers are r²SCAN's. A free energy adds the ideal gas and three modes for each atom that comes or goes, and no other change in the film's vibrations or edges. To see whether the glass itself had relaxed, each full shell's form was undone, with any missing O put back in the best of up to 25 holes. A form one hop away wasn't, and may include such a gain. It's the end of one of the lowest few hops, and others may end lower. In, Ga and Zn count as bonded to O within 2.65, 2.35 and 2.5 Å, and to H within 2.45, 2.2 and 2.25. A bond to O is broken or made if it passes that by 0.15 Å on both sides. Coordinates are in Å from the O, the vacant site, the H or the middle of two H.", "film's_making": "The film is modelled by 8 cubic, periodic and stoichiometric cells of 174 atoms, with no surface and no hydrogen of their own. A learned potential cooled each from a melt, at 10 K/ps from 1,900 to 700 K, at no pressure. r²SCAN relaxed the cells to zero pressure, though a cube keeps a shear stress of about 1 GPa, and aged them: it put a vacancy (neutral, and +2) or a proton at each O, or a hydride beside each metal atom, relaxed, undid that and relaxed again, and kept any form that was over 0.04 eV lower with no O–O or metal–metal bond. A wider search can still find lower ones. A sputtered or ALD film isn't made so, and its structure may differ.", "known_errors": "At 34 sites r²SCAN's search was repeated with twice the effort and another seed. Of their 60 forms, 49 kept their energy within 0.05 eV. Seven came out lower, by up to 0.4 eV (about 30% of r²SCAN's gap), and four higher, by up to 0.75. Forms in five compositions were relaxed again in cells eight times as large, in r²SCAN at the lower cutoff and with no new search. Some bare vacancies then gave their electrons to the band, and fell by 0.4 to 1.5 eV (30% of r²SCAN's gap or more), so the small cell can hold forms that a film wouldn't. They were all three neutral ones whose filled level lay within 0.3 eV of the conduction edge, three of 13 from there to 0.7, and seven of nine at +1 within 0.6, but none of 13 deeper forms. With electrons kept at the defect, 39 levels moved by 0.05 eV (root mean square; 4% of that gap), and 81 formation energies by 0.06, but 20 others, in which more than five atoms move over 0.5 Å, by 0.18 (15%). At the same structures, 16 r²SCAN levels differed in VASP by 0.04 eV, and 40 formation energies by 0.07 (root mean squares; 3 and 5% of the gap). From each method's conduction edge, 29 levels lay on average 0.57 eV higher in r²SCAN than in the RPA with G₀W₀'s edge, and 0.40 higher in HSE06 (19 and 14% of G₀W₀'s gap). DD-PBE0's and HISS's differed from the RPA's by 2 and 5% of it (root mean squares), though their gaps are 17% wider. Those tests were made before starts that rearrange the film were added at −1. With about twice the starts, that form's energy then stayed within 0.05 eV at 11 of 16 sites, fell at two, by up to 0.7 eV (about half of r²SCAN's gap), and rose at three, by up to 0.5. In cells eight times as large, 20 forms with two electrons trapped beside one H were relaxed again too. Five of the nine whose filled level lay over r²SCAN's conduction edge or within 0.3 eV of it gave them to the band, but none of 11 deeper ones. With their electrons kept, their levels moved by 0.05 eV (root mean square; 3% of r²SCAN's gap). ", "lab_check": "We found no measured thermodynamic level or formation energy of this defect in an amorphous film, so those and their trends with composition are unchecked. In crystalline ZnO, r²SCAN makes H on an O site a shallow donor, as is observed. Five of hydrogen's harmonic wavenumbers in crystalline ZnO and In₂O₃ were 5.3% from measured ones in r²SCAN (root mean square, with the stretches' anharmonicity taken out), which just misses our bar of 5%. This defect's two were 8% low and 5% high. HSE06's gap of amorphous InGaZnO₄ is 21% under measured ones, and DD-PBE0's and HISS's are 8 to 9% over.", "cell": {"atoms": "Ga60 Zn12 O102", "side_Å": 12.77, "film's_density_g/cm³": 5.2}, "site": "cell 1, site 151 (Ga2Zn2), an O that was chosen at random, apart from its cell's others", "that_O_in_the_perfect_film": {"its_metals_(and_how_many_O_each_has)": "Ga at 1.90 Å (5 O), Ga at 1.92 Å (5 O), Zn at 2.01 Å (4 O), Zn at 2.12 Å (5 O)", "Bader_charge_e": -1.32, "electron's_potential_energy_over_the_mean_at_O_eV": -0.09, "atoms_within_3.5_Å_xyz": "O 0.00 0.00 0.00; Ga -1.84 -0.17 0.46; Ga -0.09 -0.67 -1.80; Zn 1.41 -0.28 1.41; Zn -0.01 2.05 0.54; O -1.97 -0.78 -1.44; O -1.23 1.23 2.02; O 1.60 0.12 -2.32; O -0.34 2.44 -1.39; O 1.32 1.63 1.91; O 0.55 -2.42 -1.61; O -2.14 -2.00 0.72; Ga 1.12 1.89 -2.39; O 2.34 -1.90 1.25; Ga 1.79 -2.77 -0.26; O -3.22 1.03 0.55; O 0.90 -0.59 3.32"}, "cell's_gap_eV": {"r²SCAN": 2.16, "HSE06": 3.38, "DD-PBE0": 4.69, "HISS": 4.34, "HSE06, relaxed": 3.43}, "calculated_static_permittivity_in_the_correction": 11.0, "charges": [{"charge": "+1", "starting_structures": "25", "hydrogen_is": "H on metal", "hydrogen": [{"nearest_O_Å": 2.577, "its_metals": "Ga at 1.60 Å (3 O), Zn at 1.84 Å (3 O)", "Bader_charge_e": -0.46}], "from_the_chosen_site_Å": 0.65, "film's_change": {"furthest_move": "O by 0.83 Å", "move_over_0.5_Å": "2 O", "bonds_broken": "3 Ga–O and 1 Zn–O"}, "atoms_within_3.5_Å_xyz": "H 0.00 0.00 0.00; Ga -1.57 -0.08 -0.33; Zn 1.55 -0.07 0.98; Zn 0.27 2.39 0.02; O -0.75 1.87 1.60; O -1.41 -0.25 -2.17; O 1.95 1.74 0.57; O -1.90 -1.90 -0.09; Ga 0.23 -0.66 -2.84; O 2.45 -1.65 0.60; O 1.07 -0.16 2.83; O -2.79 1.22 -0.01; O -0.08 2.54 -1.93; O 0.81 -2.31 -2.28; O 1.83 0.25 -2.87; Ga 2.04 -2.59 -0.89; Ga -0.04 1.32 3.19", "H's_wavenumbers_cm⁻¹": [1827, 721, 625], "formation_energy_eV": {"r²SCAN": 4.06, "HSE06": 4.13, "DD-PBE0": 4.69, "HISS": 4.56, "HSE06, relaxed": 4.14}, "of_which_the_images'_correction_in_r²SCAN_eV": 0.13, "to_add_for_a_free_energy_eV": {"for its O, against 0.2 bar of O₂": {"100 °C": -0.4}, "for its H, against 0.05 bar of H₂": {"100 °C": 0.31}, "note": "Those two gases can't be in equilibrium together. In H₂, water sets a far lower potential for O, which wasn't calculated."}}, {"charge": "0", "starting_structures": "12, of which 2 gave electrons to the conduction band and 1 trapped their charge elsewhere in the film", "hydrogen_is": "H on metal", "hydrogen": [{"nearest_O_Å": 2.518, "its_metals": "Ga at 1.74 Å (4 O), Zn at 1.74 Å (3 O)", "Bader_charge_e": -0.49}], "trapped_electrons": {"of_the_highest_filled_level": "Ga with 3 O has 36% (and gains 0.57 e)"}, "from_the_chosen_site_Å": 0.63, "film's_change": {"furthest_move": "O by 0.80 Å", "move_over_0.5_Å": "2 O", "bonds_broken": "3 Ga–O"}, "trapped_electrons'_Kohn–Sham_level_eV": {"r²SCAN": -0.24, "HSE06": -0.85, "DD-PBE0": -1.99, "HISS": -1.47, "HSE06, relaxed": -0.81}, "formation_energy_eV": {"r²SCAN": 5.08, "HSE06": 4.95, "DD-PBE0": 5.0, "HISS": 5.12, "HSE06, relaxed": 4.94}}, {"charge": "−1", "starting_structures": "107, of which 26 gave electrons to the conduction band, 10 trapped their charge elsewhere in the film and 6 went to another place or bonding", "hydrogen_is": "H on metal", "hydrogen": [{"nearest_O_Å": 2.57, "its_metals": "Ga at 1.59 Å (3 O), Zn at 1.79 Å (3 O)", "Bader_charge_e": -0.46}], "trapped_electrons": {"of_the_highest_filled_level": "Ga with 3 O has 24% (and gains 0.83 e), Ga with 4 O has 15% (and gains 0.42 e)", "closest_of_those_metals": "Ga–Ga at 2.34 Å, against 2.90 in the perfect film"}, "from_the_chosen_site_Å": 0.88, "film's_change": {"furthest_move": "O by 1.46 Å", "move_over_0.5_Å": "4 O and 1 Ga", "bonds_broken": "6 Ga–O and 1 Zn–O", "bonds_made": "1 Ga–O"}, "atoms_within_3.5_Å_xyz": "H 0.00 0.00 0.00; Ga -1.52 -0.04 -0.46; Zn 1.62 -0.04 0.76; O -0.65 2.02 1.46; Zn 0.36 2.54 -0.17; O -1.91 -1.84 -0.16; O -1.36 -0.33 -2.27; O 1.93 1.82 0.59; Ga 0.43 -0.21 -2.77; O 1.22 -0.19 2.64; O -2.68 1.32 -0.17; O 2.57 -1.57 0.34; Ga 0.17 1.33 2.92; O 0.99 -2.01 -2.48; Ga -1.01 -3.13 0.89; O -0.13 2.76 -2.02", "H's_wavenumbers_cm⁻¹": [1917, 682, 569], "trapped_electrons'_Kohn–Sham_level_eV": {"r²SCAN": -1.22, "HSE06": -2.0, "DD-PBE0": -3.18, "HISS": -2.71, "HSE06, relaxed": -1.97}, "formation_energy_eV": {"r²SCAN": 4.52, "HSE06": 4.1, "DD-PBE0": 3.61, "HISS": 3.8, "HSE06, relaxed": 4.07}, "of_which_the_images'_correction_in_r²SCAN_eV": 0.09, "to_add_for_a_free_energy_eV": {"for its O, against 0.2 bar of O₂": {"100 °C": -0.4}, "for its H, against 0.05 bar of H₂": {"100 °C": 0.31}, "note": "Those two gases can't be in equilibrium together. In H₂, water sets a far lower potential for O, which wasn't calculated."}}], "level_(+1/−1)_from_the_conduction_edge_eV": {"r²SCAN": 0.23, "HSE06": -0.01, "DD-PBE0": -0.54, "HISS": -0.38, "HSE06, relaxed": -0.03}, "stable_charge_at_the_conduction_edge,_before_any_hop": {"r²SCAN": "+1", "HSE06": "−1", "DD-PBE0": "−1", "HISS": "−1", "HSE06, relaxed": "−1"}, "those_methods_agree_on_it": false, "formation_energy_of_this_site's_vacancy_with_no_H,_before_any_settling_elsewhere,_by_charge_eV": {"+2": {"r²SCAN": 5.2, "HSE06": 5.59, "DD-PBE0": 6.8, "HISS": 6.73, "HSE06, relaxed": 5.62}, "0": {"r²SCAN": 4.11, "HSE06": 3.89, "DD-PBE0": 3.99, "HISS": 4.15, "HSE06, relaxed": 3.89}}, "energy_of_filling_it_from_H₂,_for_each_H,_with_electrons_at_the_conduction_edge_eV": {"from charge 0 to +1": {"r²SCAN": -0.04, "HSE06": 0.23, "DD-PBE0": 0.7, "HISS": 0.41, "HSE06, relaxed": 0.24}, "from charge +2 to +1": {"r²SCAN": -1.14, "HSE06": -1.47, "DD-PBE0": -2.12, "HISS": -2.17, "HSE06, relaxed": -1.48}}, "notes": ["At charge 0, in r²SCAN, the highest filled level lies over the conduction edge or within 0.6 eV of it, so in a larger cell the band may take its electrons."], "note_on_the_runs": "A run of rough relaxations has up to four, with the time of all and the steps of the longest.", "run_times": ["rough r²SCAN relaxations of a search, in our DFT code, 78 runs (174 atoms): 63 to 2,142 s each on 4 vCPUs (AMD EPYC, AMD EPYC 9755, Intel Xeon).", "relaxations with a learned potential, and not DFT, 2 runs (174 atoms): 5 to 8 s each on one shared H100.", "r²SCAN relaxation and single point, in our DFT code, 5 runs (174 atoms): 286 to 361 s each on 8 vCPUs (AMD EPYC 9755, Intel Xeon).", "single points in HSE06, DD-PBE0, HISS, with the search for lower states, in our DFT code, 5 runs (174 atoms): 40 to 92 s each on one H100.", "HSE06 relaxation and single point, in our DFT code, 5 runs (174 atoms): 21 to 39 s each on one H100.", "r²SCAN force constants by finite differences, in our DFT code, 3 runs (174 atoms): 147 to 213 s each on 8 vCPUs (AMD EPYC).", "the molecule O₂ in each method, in our DFT code (2 atoms): 44 s on one H200.", "the molecule H₂ in each method, in our DFT code (2 atoms): 41 s on one H200.", "single points in r²SCAN, HSE06, DD-PBE0, HISS, with the search for lower states, in our DFT code (174 atoms): 123 s on one H100.", "single points in HSE06, with the search for lower states, in our DFT code (174 atoms): 44 s on one H100."]}